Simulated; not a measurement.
{"subject": "Diffusion of one Rh adatom on one layer of pseudomorphic Ru on Rh(111)", "series": ["Adatoms on one layer of pseudomorphic Ru on Rh(111), in which the adatom changes", "Rh adatoms on Rh(111), with a pseudomorphic cap beneath them, in which the cap changes"], "substrate": "The cell has Rh₄₈Ru₁₆ and one adatom, in 10.69 × 10.69 Å at 60°, and is 22.1 Å high. It was cut from the fcc crystal (a = 3.780 Å in PBEsol), with close-packed rows along x, and its lowest 32 atoms are held. The added element's arrangement is a chosen model, begun on the sites that continue the metal's own stacking, and wasn't compared with others, such as mixed, clustered or misfitted ones. The clean slab was relaxed in each semilocal method, also from one random shake, which found nothing lower by over 0.02 eV. No other reconstruction was tried, whatever the real face does.", "method": {"PBEsol": "Plane-wave PAW in the DFT code, with a cutoff of 420 eV (the middle of a smooth one), 3 × 3 k-points centred on Γ, Gaussian smearing of 0.15 eV extrapolated to zero, and a dipole correction. Sites and saddles were run without spin, unless a test of each found a lower magnetic state. Each site and saddle is converged to 0.03 eV/Å on DFT's own forces, and each saddle's DFT curvature along its path is negative or nearly zero, unless a doubt says otherwise. Forces had an SCF tolerance of 1e-6 eV an atom, which is looser than the default. Each energy had the default, and the program's search for lower electronic states. In a magnetic slab that search keeps the order of the slab's moments.", "r²SCAN+rVV10": "Converged in the same way at its own lattice constant (+0.2%), with a cutoff of 450 eV. Its points began at PBEsol's, and it had no search of its own for other sites or paths.", "RPBE": "Converged in the same way at its own lattice constant (+1.9%), with a cutoff of 420 eV. Its points began at PBEsol's, and it had no search of its own for other sites or paths.", "search": "The learned potential PET-MAD-S v1.6.0, corrected to this case's 12 PBEsol points, proposed the structures. From 6 unlike places it found 2 sites and traced 2 paths between sites, and 4 exchanges with one surface atom, of which DFT followed the lowest if it came within about 0.6 eV of the hops. Every energy here is DFT's, but which sites a saddle joins, and the stability of each point in other directions, rest on that corrected potential. An exchange that DFT didn't follow can still end far below the adatom's lowest site.", "left_out": "The energies have no zero-point or thermal part, and no spin–orbit coupling. The cell is neutral, and the surface has no defects but those named."}, "known_errors": ["No measurement on a strained, capped, alloyed or partly covered metal was compared. Against 87 measured barriers on flat faces, mostly of metals, r²SCAN+rVV10's median error is 26% (0.08 eV), more often too high than too low, which misses our mark of 20%. Between cases that share an adatom or a substrate and differ by over 0.1 eV, it has the right order in 169 of 186 pairs, with a mean error of 47% of the mean difference. The measurements have errors too, and those of different laboratories sometimes differ severalfold. On the 67 that all three have, the median errors are 25% in r²SCAN+rVV10, 26% in PBEsol and 19% in RPBE.", "Against 26 measured adsorption energies of metal atoms, nearly all on metals, r²SCAN+rVV10's median error is 26% (0.53 eV; always guessing the measured median gives 15%), and it binds too strongly in 21. That misses our mark of 10%.", "A harder search from other starts, begun on another potential, was made for 24 random cases of this sort. It changed none of 31 barriers by over 0.03 eV, and 2 more had a value in only one of the searches. Rearranged structures are only met by chance, and it met one over 0.1 eV below the usual search's lowest in 1 of those cases. In one its lowest site was 1.6 eV (20%) higher.", "In 15 random cases on flat metals, two more layers with a finer k-mesh and more vacuum changed barriers by a mean of 0.01 eV (2% of their mean size) and at most 0.03 eV, and adsorption energies by a mean of 0.04 eV (1% or less of their mean size) and at most 0.14 eV. In 1 case the larger cell gave no barrier. In one more the two cells' lowest sites were unlike structures, 2.8 eV apart.", "In 11 random cases on flat metals, a wider cell changed barriers by a mean of 0.01 eV (3% of their mean size) and at most 0.07 eV, and adsorption energies by a mean of 0.04 eV (1% of their mean size) and at most 0.11 eV. In one more the two cells' lowest sites were unlike structures, 1.1 eV apart."], "meanings": "An adsorption energy is from the clean slab and the free atom, and is negative where the atom binds. A barrier for hopping is the highest saddle on the lowest route that was found from the adatom's lowest site to a copy of it, less that site's energy. A structure counts as rearranged, and not as a site, if an atom of the slab has left its place, or if the adatom lies over 2 Å below where it would touch the slab from above (by covalent radii).", "doubts": ["Some of these results are doubtful; see the notes after them."], "energies_eV": {"barrier for hopping, in the easiest direction": {"PBEsol": 0.376, "r²SCAN+rVV10": 0.377, "RPBE": 0.354}, "adsorption energy": {"PBEsol": -5.925, "r²SCAN+rVV10": -5.143, "RPBE": -4.601}}, "agreement_between_methods": ["The barrier for hopping spans 0.023 eV among these 3 methods, or 6% of their mean size.", "The adsorption energy spans 1.324 eV among these 3 methods, or 25% of their mean size.", "They agree on the sign of each energy that more than one of them gives."], "rates_per_second": {"about": "At 25, 100, 250 and 400 °C, for crossing one copy of that saddle from the site that its barrier counts from, by transition-state theory with no tunnelling or recrossing. Every method takes PBEsol's prefactors, which treat the adatom alone, on a held slab, as a quantum harmonic oscillator. The prefactors haven't been checked against measurements, and an error of 0.1 eV in a barrier changes a rate 49-fold at 25 °C and 5.6-fold at 400 °C.", "hopping, in the easiest direction": {"prefactor": "3.0e12, 3.0e12, 3.0e12, 3.0e12 (from vibrations of 3.2, 3.2 and 5.9 THz at the site, and 3.3 and 6.1 THz across the saddle)", "PBEsol": "1.3e6, 2.5e7, 7.1e8, 4.5e9", "r²SCAN+rVV10": "1.3e6, 2.4e7, 6.9e8, 4.5e9", "RPBE": "3.1e6, 4.9e7, 1.2e9, 6.6e9", "fastest_over_slowest": "2.4, 2, 1.7, 1.5"}}, "routes_in_PBEsol": {"barrier for hopping, in the easiest direction": "Routes of this height span the whole plane. On the corrected potential one of them has 2 moves, of 1.5 and 1.5 Å, and advances by (1.3, 2.3) Å."}, "sites_and_saddles_in_PBEsol": {"lowest site": {"place": "an hcp hollow (above an atom of the second layer)", "nearest_neighbours_A": "3 Ru at 2.41", "height_over_the_clean_slab's_outermost_atom_A": 1.75, "most_displaced_atom_of_the_slab": "Ru, by 0.18 Å", "adatom's_Bader_charge_e": -0.13, "adatom's_Hirshfeld_moment_muB": 0.0, "change_in_the_work_function_eV": -0.41, "atoms_around_the_adatom_A": "Rh 0.00 0.00 0.00; Ru 1.48 0.86 -1.70; Ru 0.00 -1.71 -1.70; Ru -1.48 0.86 -1.70; Ru 0.00 3.10 -1.74; Ru 2.68 -1.55 -1.74; Ru -2.68 -1.55 -1.74; Rh 0.00 0.00 -3.81"}, "saddle of the hop": {"energy_over_the_lowest_site_eV": 0.376, "place": "0.2 Å from a bridge", "nearest_neighbours_A": "2 Ru at 2.37, 1 Ru at 2.78", "height_over_the_clean_slab's_outermost_atom_A": 1.87, "most_displaced_atom_of_the_slab": "Ru, by 0.16 Å", "adatom's_Bader_charge_e": -0.12, "adatom's_Hirshfeld_moment_muB": 0.0, "change_in_the_work_function_eV": -0.43, "adatom's_rough_share_of_the_motion_along_the_path": 0.9, "atoms_around_the_adatom_A": "Rh 0.00 0.00 0.00; Ru 0.88 -1.21 -1.83; Ru -0.61 1.37 -1.83; Ru -1.83 -1.06 -1.80; Ru 2.17 1.25 -1.83; Ru -0.51 -3.40 -1.86; Ru -3.20 1.26 -1.86; Rh 0.84 0.48 -3.95; Ru 3.52 -1.07 -1.87; Ru 0.84 3.58 -1.87"}, "other site 1": {"energy_over_the_lowest_site_eV": 0.239, "place": "an fcc hollow (above no atom of the second layer)", "nearest_neighbours_A": "3 Ru at 2.42", "height_over_the_clean_slab's_outermost_atom_A": 1.83, "most_displaced_atom_of_the_slab": "Ru, by 0.16 Å", "adatom's_Bader_charge_e": -0.13, "adatom's_Hirshfeld_moment_muB": 0.0, "change_in_the_work_function_eV": -0.41, "atoms_around_the_adatom_A": "Rh 0.00 0.00 0.00; Ru 0.00 1.68 -1.74; Ru 1.45 -0.84 -1.74; Ru -1.45 -0.84 -1.74; Ru 0.00 -3.10 -1.81; Ru 2.69 1.55 -1.81; Ru -2.69 1.55 -1.81; Rh 1.32 0.76 -3.90; Rh 0.00 -1.53 -3.90; Rh -1.33 0.76 -3.90"}}, "clean_surface": {"work_function_eV": {"PBEsol": 5.34, "r²SCAN+rVV10": 5.33, "RPBE": 5.01}, "top_layer's_d_band_centre_from_the_Fermi_level_eV": {"PBEsol": {"Ru": -1.47}}, "largest_Hirshfeld_moment_of_an_atom_muB": {"PBEsol": 0.0, "r²SCAN+rVV10": 0.3, "RPBE": 0.0}}, "free_atom": {"moment_muB": {"PBEsol": 3.0, "r²SCAN+rVV10": 3.0, "RPBE": 3.0}}, "notes_on_the_results": {"doubts": ["For the lowest site and saddle of the hop, the program warned in r²SCAN+rVV10 that it couldn't confirm the electronic state as the lowest.", "The clean slab is magnetic in r²SCAN+rVV10 (up to 0.30 μB on an atom), but not in PBEsol and RPBE. That magnetism may be an error of the functional, which its values then carry."]}, "run_times": ["r²SCAN+rVV10 relaxation of a bulk metal in the DFT code (1 atoms): 9 s on 8 vCPUs (AMD EPYC).", "r²SCAN+rVV10 relaxation of a clean slab (64 atoms): 1,303 s on 16 vCPUs (AMD EPYC).", "PBEsol relaxation of a bulk metal in the DFT code (1 atoms): 8 s on 8 vCPUs (AMD EPYC).", "PBEsol relaxation of a clean slab, 2 runs (64 atoms): 93 to 196 s each on 16 vCPUs (AMD EPYC).", "search for sites and paths on the learned potential PET-MAD-S v1.6.0 (65 atoms): 144 s on 8 vCPUs (AMD EPYC).", "PBEsol single points that steer the search in the DFT code, 2 runs (65 atoms): 166 to 168 s each on 16 vCPUs (AMD EPYC).", "search for sites and paths on the learned potential PET-MAD-S v1.6.0, corrected to the DFT points so far, 2 runs (65 atoms): 174 to 294 s each on 8 vCPUs (AMD EPYC).", "PBEsol points that settle a minimum, and its search for lower states, in the DFT code, 2 runs (65 atoms): 287 to 290 s each on 16 vCPUs (AMD EPYC).", "PBEsol points that settle a saddle, and its search for lower states, in the DFT code (65 atoms): 475 s on 16 vCPUs (AMD EPYC).", "PBEsol single point of a clean slab, with the search for lower states, in the DFT code (64 atoms): 191 s on 16 vCPUs (AMD EPYC).", "PBEsol states of a free atom in the DFT code (1 atoms): 15 s on 8 vCPUs (AMD EPYC).", "PBEsol single points for the adatom's vibrations in the DFT code, 2 runs (65 atoms): 183 to 194 s each on 16 vCPUs (AMD EPYC).", "r²SCAN+rVV10 single point of a clean slab, with the search for lower states, in the DFT code (64 atoms): 303 s on 16 vCPUs (AMD EPYC).", "r²SCAN+rVV10 states of a free atom in the DFT code (1 atoms): 35 s on 8 vCPUs (AMD EPYC).", "r²SCAN+rVV10 points that settle a minimum, and its search for lower states, in the DFT code, 2 runs (65 atoms): 1,187 to 1,324 s each on 16 vCPUs (AMD EPYC).", "r²SCAN+rVV10 points that settle a saddle, and its search for lower states, in the DFT code (65 atoms): 1,645 s on 16 vCPUs (AMD EPYC).", "RPBE relaxation of a bulk metal in the DFT code (1 atoms): 8 s on 8 vCPUs (AMD EPYC).", "RPBE relaxation of a clean slab, 2 runs (64 atoms): 73 to 371 s each on 16 vCPUs (AMD EPYC).", "RPBE single point of a clean slab, with the search for lower states, in the DFT code (64 atoms): 438 s on 16 vCPUs (AMD EPYC).", "RPBE states of a free atom in the DFT code (1 atoms): 13 s on 8 vCPUs (AMD EPYC).", "RPBE points that settle a minimum, and its search for lower states, in the DFT code, 2 runs (65 atoms): 369 to 927 s each on 16 vCPUs (AMD EPYC).", "RPBE points that settle a saddle, and its search for lower states, in the DFT code (65 atoms): 896 s on 16 vCPUs (AMD EPYC)."]}